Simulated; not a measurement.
{"formula": "V5In", "space_group": "Cmmm", "property": "relaxed structure and formation energy", "method": {"name": "r²SCAN", "program": "dft", "known_error": "On magnetic metals in our tests, it missed measured formation enthalpies by 0.08 eV per atom and volumes by 2% on average. Its competing phases and elements may have used one too. Put on one zero, their energies agreed within 0.13 meV per atom in nine of ten, but about one magnetic run in fifty ended in another state."}, "notes": ["A learned potential took the relaxation's first steps, and DFT finished it. No distortion of lower symmetry was looked for, except any that an order of spins or orbitals brings, so the crystal may be unstable against one.", "The hull is built from a list of measured and predicted phases of these elements, in the same method. Most of those were relaxed by a learned potential and then loosely by DFT, which in a few left the potential's cell as it was.", "In our tests the cohesive energies of 22 transition metals missed by 0.4 eV per atom on average, and a compound carries its elements' errors in proportion.", "The states at the Fermi level are averaged over about 0.1 eV.", "A label such as V1 counts that element's sites, in the structure's order.", "The formation energy is relative to bcc V and tetragonal In.", "Our list of phases has no other structure of this formula, so none was compared.", "r²SCAN can give a metal moments that are too large, or that the real one lacks, and can choose the wrong order.", "r²SCAN's large moments on V made several metals' volumes over 5% too large in our tests."], "values": {"formation_energy_eV_per_atom": -0.007, "energy_above_hull_meV_per_atom": 17, "cohesive_energy_eV_per_atom": 4.3, "band_gap_eV": 0.0, "states_at_fermi_level_per_eV_per_atom": 0.59, "unenhanced_sommerfeld_coefficient_mJ_per_K2_per_mol_of_atoms": 1.38, "density_g_per_cm3": 6.86, "volume_Å3_per_atom": 14.91, "magnetic_order": "antiferromagnetic", "kind_of_order_is_decided_in_this_method": true, "net_moment_μB_per_formula_unit": 0.0, "dimensions_of_bonding": 3, "is_polar": false, "nearest_neighbours_Å": {"V–V": 2.5, "V–In": 2.73}, "neighbours": {"V1": "10 V (4 at 2.62, 2 at 3.13 and 4 at 3.24 Å) and 4 In at 2.73 Å", "V2": "12 V at 2.50 to 3.24 Å and 2 In at 2.82 Å", "V3": "12 V (8 at 2.50 to 2.74 and 4 at 3.12 to 3.13 Å) and 2 In at 3.07 Å", "In": "12 V (4 at 2.73, 4 at 2.82 and 4 at 3.07 Å) and 2 In at 3.13 Å"}, "lowest_mixture_of_other_formulas": [{"formula": "V", "share_of_atoms": 0.767}, {"formula": "V2In5", "space_group": "P4/mbm", "share_of_atoms": 0.233, "formation_energy_eV_per_atom": -0.106, "structure_is_by_analogy": true}], "energy_above_that_mixture_meV_per_atom": 17}, "structure": {"cell": {"a": 4.463, "b": 12.791, "c": 3.134}, "sites": [["V", "2a", 0, 0, 0], ["V", "4i", 0, 0.3163, 0], ["V", "4j", 0, 0.1645, 0.5], ["In", "2c", 0.5, 0, 0.5]], "relaxed_in": "r²SCAN", "before_relaxation": {"source": "a calculated one from the Alexandria database", "space_group": "Cmmm", "cell": {"a": 4.48, "b": 12.597, "c": 3.136}, "sites": [["V", "2a", 0, 0, 0], ["V", "4i", 0, 0.314, 0], ["V", "4j", 0, 0.1636, 0.5], ["In", "2c", 0.5, 0, 0.5]]}}, "notes_on_the_results": {"notes": ["The relaxed crystal is itself among the listed phases, one from Alexandria."]}, "run_times": {"relaxation_and_ground_state": ["The learned potential PET-OMat, first guess at the structure, which DFT may not use (6 atoms): 10 s on 4 vCPUs (AMD EPYC).", "r²SCAN single point, 5 runs (6 atoms, spin-polarised): from 25 s (96 k-points) to 2.0 min (486 k-points, light settings) on 4 vCPUs (AMD EPYC), summing to 5.6 min.", "r²SCAN single point, 3 runs (12 atoms, spin-polarised, light settings): from 58 s (243 k-points) to 1.7 min (300 k-points) on 16 vCPUs (AMD EPYC), summing to 3.9 min.", "r²SCAN relaxation, 5 runs (spin-polarised): from 12 s (6 atoms, 432 k-points, 5 steps) to 25 s (12 atoms, 240 k-points, 7 steps) on 16 vCPUs (AMD EPYC), summing to 82 s.", "r²SCAN single point, 18 runs (6 atoms): from 8 s (560 k-points, light settings) to 32 s (960 k-points, spin-polarised) on 4 vCPUs (AMD EPYC), summing to 6.0 min.", "r²SCAN single point, 23 runs (12 atoms, spin-polarised): from 7 s (243 k-points, light settings) to 28 s (378 k-points, light settings) on 16 vCPUs (AMD EPYC), summing to 5.5 min.", "r²SCAN single point with band energies (12 atoms, 480 k-points, bands at 210 k-points, spin-polarised): 31 s on 16 vCPUs (AMD EPYC).", "Together these used 3.8 vCPU-hours."]}}